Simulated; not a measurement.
{"formula": "Ho2Si4CN6", "space_group": "P2_1/c", "property": "point defect", "of": {"defect": "C vacancy"}, "method": {"name": "HSE06 supercell at one k-point, with the atoms held where r²SCAN left them after a search in PBEsol, and corrected for its size", "program": "VASP 6.6.1, with our DFT code for the band gap and the permittivities, and pydefect 0.10.1 for the correction", "known_error": "Seven anion vacancies' levels were 0.5 eV from measured ones on average."}, "notes": ["Charges from +4 to −4 were calculated, in a supercell of 104 atoms whose images lie 11.5 Å apart. There, at one mean-value k-point, away from Γ, VASP relaxed 25 defect structures with PBEsol, and then, with r²SCAN, the best at each charge that the defect held. A relaxation stops, often at its first step in the second functional, once it is predicted to gain under 4 meV more in the first or 8 meV in the second, and that gain is counted. One that runs out of steps may have up to 50 meV left. The size correction (after Kumagai and Oba) uses a static permittivity of 14.0 to 18.9 by axis.", "The remaining notes are on the crystal's structure and ground state.", "Ho is calculated as trivalent, with its 4f electrons held in the core, so their moment and levels are left out. Its PAW file is pslibrary's, regenerated with an added f projector that was set by agreement with VASP.", "The gap in r²SCAN is usually too narrow, but the 4f levels that are left out, above all Pr's and Tb's, can really lie inside a wide gap, and make the real one narrower still."], "caution": "Some of these results are doubtful; see the notes after them.", "structure": {"cell": {"a": 5.901, "b": 9.9, "c": 11.839, "beta": 119.6}, "sites": [["Ho", "4e", 0.1552, 0.0877, 0.4175], ["Ho", "4e", 0.1707, 0.0669, 0.9057], ["Si", "4e", 0.1786, 0.2269, 0.6589], ["Si", "4e", 0.2974, 0.7046, 0.8234], ["Si", "4e", 0.3354, 0.7124, 0.5792], ["Si", "4e", 0.4957, 0.521, 0.2502], ["C", "4e", 0.475, 0.7089, 0.247], ["N", "4e", 0.0056, 0.2099, 0.0014], ["N", "4e", 0.021, 0.2388, 0.2466], ["N", "4e", 0.2023, 0.0532, 0.6362], ["N", "4e", 0.2561, 0.5348, 0.7769], ["N", "4e", 0.4409, 0.5445, 0.6009], ["N", "4e", 0.4598, 0.7126, 0.9902]], "relaxed_in": "r²SCAN", "starting_structure": "a calculated one from the Materials Project"}, "values": {"host_band_gap_eV": 4.42, "stable_charges": [4, 2, 0, -1, -2, -4], "further_charges_may_be_stable": true, "transition_levels": [{"charges": "+4/+2", "above_valence_band_eV": 0.36, "below_conduction_band_eV": 4.06}, {"charges": "+2/0", "above_valence_band_eV": 2.24, "below_conduction_band_eV": 2.19}, {"charges": "0/-1", "above_valence_band_eV": 3.4, "below_conduction_band_eV": 1.02}, {"charges": "-1/-2", "above_valence_band_eV": 3.46, "below_conduction_band_eV": 0.97}, {"charges": "-2/-4", "above_valence_band_eV": 4.36, "below_conduction_band_eV": 0.07}]}, "ground_state": {"method": "r²SCAN", "program": "our DFT code", "energy_above_hull_meV_per_atom": 0, "magnetic_order_without_4f_moments": "none"}, "notes_on_the_results": {"notes": ["VASP then ran HSE06 on nine of the defect's structures and on the perfect cell, with the atoms held. Those are the states that were stable in r²SCAN or might become so, and the hybrid hasn't tested any other charge. The valence-band top is the perfect cell's highest level, moved by r²SCAN's step from its k-point to the true top, and the gap of 4.4 eV is HSE06's by our DFT code. The 4f electrons of Ho are held in the core, so any band edge, level or trapping that they would bring is left out.", "As the Fermi level rises through the gap, the defect's charge goes from +4 to +2, then 0, then −1, then −2, then −4. (+4/+2) lies 0.36 eV above the valence-band top and 4.06 eV below the conduction-band bottom. It takes more than one electron at once (negative U), and there the charge +3 lies 0.13 eV higher. (+2/0) lies 2.24 eV above the valence-band top and 2.19 eV below the conduction-band bottom. It takes more than one electron at once, but there the charge +1 lies 0.06 eV higher, so near that a negative U isn't shown. (0/−1) lies 3.40 eV above the valence-band top and 1.02 eV below the conduction-band bottom. (−1/−2) lies 3.46 eV above the valence-band top and 0.97 eV below the conduction-band bottom. (−2/−4) lies 4.36 eV above the valence-band top and 0.07 eV below the conduction-band bottom. It takes more than one electron at once, but there the charge −3 lies 0.04 eV higher, so near that a negative U isn't shown.", "Counting from the valence-band top, the study from r²SCAN's energies, in the same gap, has (+4/+2) at 0.36 eV; (+2/+1) at 2.29 eV; (+1/0) at 2.31 eV; (0/−1) at 3.38 eV; (−1/−2) at 3.54 eV; (−2/−3) at 4.36 eV; (−3/−4) at 4.37 eV.", "At a charge of +4, its 4 nearest Si (at first 1.86 to 1.90 Å away) move about 0.45 Å outwards. At a charge of +2, its 4 nearest Si (at first 1.86 to 1.90 Å away) move about 0.15 Å outwards. At a charge of 0, its 4 nearest Si (at first 1.86 to 1.90 Å away) move by under 0.05 Å on average. At a charge of −1, with one unpaired electron and 54% of the atoms' spin on two Si and one N, its 4 nearest Si (at first 1.86 to 1.90 Å away) move by up to 0.2 Å inwards. At a charge of −2, its 4 nearest Si (at first 1.86 to 1.90 Å away) move by up to 0.1 Å outwards and 0.2 Å inwards.", "That near the conduction-band bottom, and at so high a charge, (−2/−4) may not lie in the gap at all, given the error of the correction for the cell's size.", "The study in r²SCAN has these doubts, which the hybrid hasn't tested. With the Fermi level at the valence-band top, N on C's site and a distant vacancy of N together cost 4.0 eV less, so there this vacancy may turn into such a pair.", "The charge −1 is stable by only 0.03 eV, which is within this method's error, so it may not be stable at all. HSE06 often makes so wide a gap too narrow, by a few tenths of an eV or, in the widest, by over 2 eV, so levels may lie further from one edge or both than is given, and one just inside the true gap may be missed."]}, "run_times": {"this_property": ["Our DFT code, r²SCAN single point (52 atoms, 16 k-points): 12 s on 16 vCPUs (Intel Xeon).", "Our DFT code, HSE06 single point with band energies (52 atoms, 8 k-points, bands at 2 k-points): 5.1 min on 16 vCPUs (Intel Xeon).", "Our DFT code, r²SCAN single point with band energies (52 atoms, 45 k-points, bands at 4 k-points): 22 s on 16 vCPUs (Intel Xeon).", "Our DFT code, r²SCAN DFPT Γ-point phonons, permittivity and Born charges with their ground state (52 atoms, 16 k-points, 72-point k-mesh for the field's response in a reduced basis): 91 min on 16 vCPUs (Intel Xeon).", "pydefect, finite-size charge corrections, 38 runs: 1 to 4 s each on 4 vCPUs (AMD EPYC), summing to 83 s.", "Its runs, timed or not, include those on the perfect crystal, and the semilocal search for the defect's structures."]}}